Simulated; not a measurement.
{"formula": "Pd3B", "space_group": "Pnma", "property": "optical response and colour of a metal", "method": {"name": "r²SCAN", "program": "dft", "known_error": "In our tests on 21 metals, its reflectance near 633 nm missed the measured one by 4 percentage points in the median, but by 19 to 28 in copper, TiN and AuAl₂, and in an earlier test by 38 in VN."}, "notes": ["The spectrum is that of independent particles, without local fields or spin–orbit coupling. The free electrons' damping isn't calculated, but taken as 0.1 eV. The transitions between bands are smeared by 0.1 eV, and their lifetimes, which would smooth peaks and dips, are left out.", "A reflectance is a flat surface's at normal incidence, and the colour is that of its mirror reflection in daylight. They and ε are means over polarisations. The film is free-standing and has that mean ε, and the sunlight is AM1.5G. The sphere is far smaller than the wavelength, and a value for a range is a mean over photon energy.", "The lowest plasmon is taken as the first energy at which ε₁ rises through zero with an ε₂ under 2, or under 5 if that zero is sharp."], "structure": {"cell": {"a": 5.482, "b": 7.63, "c": 4.862}, "sites": [["Pd", "4c", 0.0387, 0.25, 0.1588], ["Pd", "8d", 0.1791, 0.0718, 0.6763], ["B", "4c", 0.3886, 0.25, 0.9348]], "relaxed_in": "r²SCAN", "starting_structure": "a measured one from the Crystallography Open Database"}, "values": {"unscreened_plasma_energy_of_free_electrons_eV": 4.53, "least_unscreened_plasma_energy_over_polarisations_eV": 3.67, "polarisation_of_plasmon_and_onset": "along c", "lowest_plasmon_eV": null, "interband_onset_eV": null, "reflectance_percent": {"450 nm": 53, "550 nm": 58, "633 nm": 62, "650 nm": 63}, "permittivity_at_633_nm": {"ε1": -8.0, "ε2": 19}, "interband_ε2": {"0.5 eV": 73, "0.75 eV": 55, "1 eV": 40, "1.25 eV": 32, "1.5 eV": 29, "2 eV": 18, "3 eV": 12, "5 eV": 6.6}, "plasmonic_quality_−ε1/ε2_at_633_nm": 0.41, "colour_CIELAB": {"L*": 81, "a*": 2, "b*": 5, "C*": 5}, "sunlight_absorbed_by_an_opaque_piece_percent": 36, "daylight_through_a_10_nm_film_percent": 26, "width_of_hyperbolic_range_eV": 0.0, "absorption_of_a_small_sphere_in_water_um2_per_um3": {"400 to 700 nm": 18, "700 to 1350 nm": 4.5}, "mean_interband_ε2_from_800_to_2500_nm": 44}, "ground_state": {"method": "r²SCAN", "program": "dft", "energy_above_hull_meV_per_atom": 0, "magnetic_order": "none"}, "notes_on_the_results": {"notes": ["The free electrons' plasma energy is 4.53 eV (3.7 along a, 4.9 along b and 5.0 along c). The plasmon is given for light polarised along c, where the crystal conducts best. That polarisation's ε₁ first rises through zero at 7.04 eV, but with an ε₂ of 3.6 that is too damped to count as a plasmon. With such a loss a zero counts only if its width is under a fifth of its energy, and this one's is more than that energy. That polarisation has no plasmon up to 24 eV.", "For light polarised along c, the ε₂ of the transitions between bands is already over 1 at 0.3 eV, the lowest energy that is looked at, so no onset is given.", "At 633 nm, depending on the polarisation, it reflects 64% along a, 60% along b and 63% along c, a contrast of 4 points.", "The absorption of a small sphere of it in water has no strong, clear peak between 0.5 and 5 eV, but rises to 67 μm² per μm³ by 5 eV. The sphere's plasmon needs ε₁ near −3.5 and a small ε₂.", "From 4.38 eV to 7.03 eV, ε₁ is negative for one polarisation and positive for another, and that is the widest of several such stretches. But to count as hyperbolic it has to be larger in size than ε₂ in both, and no such range is 0.05 eV wide. Within that stretch it comes nearest at 6.00 eV, where ε is −0.76 + 4.8i along a, 0.60 + 5.4i along b and −0.19 + 4.8i along c."]}, "run_times": {"this_property": ["r²SCAN single point with independent-particle optics (16 atoms, 288 k-points, 125 empty bands): 42 min on 16 vCPUs (AMD EPYC)."]}}